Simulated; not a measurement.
{"formula": "La2FeGa3", "space_group": "P6_3/mmc", "property": "relaxed structure and formation energy", "method": {"name": "r²SCAN", "program": "dft", "known_error": "On magnetic metals in our tests, it missed measured formation enthalpies by 0.08 eV per atom and volumes by 2% on average. Its competing phases and elements may have used any of our builds. Put on one zero, their energies agreed within 0.13 meV per atom in nine of ten, but about one magnetic run in fifty ended in another state."}, "notes": ["A learned potential took the relaxation's first steps, and DFT finished it. No distortion of lower symmetry was looked for, except any that an order of spins or orbitals brings, so the crystal may be unstable against one.", "The hull is built from a list of measured and predicted phases of these elements, in the same method. Most of those were relaxed by a learned potential and then loosely by DFT, which in a few left the potential's cell as it was.", "In our tests the cohesive energies of 22 transition metals missed by 0.4 eV per atom on average, and a compound carries its elements' errors in proportion.", "The states at the Fermi level are averaged over about 0.1 eV.", "The formation energy is relative to double hcp La, ferromagnetic bcc Fe and α-Ga.", "Our list of phases has no other structure of this formula, so none was compared.", "r²SCAN puts the magnetic metals Cr, Fe and Co too low in energy beside many of their compounds, so one that has been made can seem unstable, most of all where that element is among its competing phases. In our tests, the formation energies of CoSb, Co₂P, Zr₂Co, HfCo₂, FeGe, FeSi and Cr₃Si lay about 0.1 to 0.2 eV per atom above measured ones, but those of Pt's alloys with Cr or Fe (CrPt₃, FePt, FePt₃ and Fe₃Pt) lay about as far below.", "A non-collinear magnetic order, of which none was calculated, may be lower.", "r²SCAN can give a metal moments that are too large, or that the real one lacks, and can choose the wrong order."], "caution": "Some of these results are doubtful; see the notes after them.", "values": {"formation_energy_eV_per_atom": -0.468, "energy_above_hull_meV_per_atom": 172, "cohesive_energy_eV_per_atom": 3.98, "band_gap_eV": 0.0, "states_at_fermi_level_per_eV_per_atom": 0.44, "unenhanced_sommerfeld_coefficient_mJ_per_K2_per_mol_of_atoms": 1.03, "density_g_per_cm3": 7.17, "volume_Å3_per_atom": 20.96, "magnetic_order": "antiferromagnetic", "kind_of_order_is_decided_in_this_method": true, "net_moment_μB_per_formula_unit": 0.0, "dimensions_of_bonding": 3, "is_polar": false, "nearest_neighbours_Å": {"Fe–Ga": 2.66, "La–Ga": 3.18}, "neighbours": {"La": "9 Ga (3 at 3.18 and 6 at 3.35 Å), 4 La (1 at 3.30 and 3 at 3.50 Å) and 3 Fe at 3.40 Å", "Fe": "6 Ga at 2.66 Å and 6 La at 3.40 Å [icosahedron]", "Ga": "2 Fe at 2.66 Å, 4 Ga (2 at 2.72 and 2 at 3.10 Å) and 6 La (2 at 3.18 and 4 at 3.35 Å) [icosahedron]"}, "lowest_mixture_of_other_formulas": [{"formula": "La2Ga3", "space_group": "Cmcm", "share_of_atoms": 0.833, "formation_energy_eV_per_atom": -0.768, "structure_is_from": "Alexandria"}, {"formula": "Fe", "share_of_atoms": 0.167}], "energy_above_that_mixture_meV_per_atom": 172}, "structure": {"cell": {"a": 5.824, "c": 8.561}, "sites": [["La", "4f", "1/3", "2/3", 0.0572], ["Fe", "2a", 0, 0, 0], ["Ga", "6h", 0.8441, 0.6882, 0.25]], "relaxed_in": "r²SCAN", "before_relaxation": {"source": "a calculated one from the Alexandria database", "space_group": "P6_3/mmc", "cell": {"a": 5.718, "c": 8.628}, "sites": [["La", "4f", "1/3", "2/3", 0.0475], ["Fe", "2a", 0, 0, 0], ["Ga", "6h", 0.8451, 0.6902, 0.25]]}}, "notes_on_the_results": {"notes": ["In its magnetic order, a distortion shifts atoms by up to 0.03 Å, which is averaged out in the structure that is given."]}, "run_times": {"relaxation_and_ground_state": ["The learned potential PET-OMat, first guess at the structure, which DFT may not use (12 atoms): 16 s on 4 vCPUs (Intel Xeon).", "r²SCAN single point (12 atoms, 48 k-points, spin-polarised): 23 s on 4 vCPUs (Intel Xeon).", "r²SCAN relaxation, 4 runs (spin-polarised): from 20 s (12 atoms, 245 k-points, 6 steps) to 55 s (24 atoms, 147 k-points, 5 steps) on 16 vCPUs (Intel Xeon), summing to 2.6 min.", "r²SCAN single point, 5 runs (12 atoms, light settings): from 12 s (245 k-points) to 39 s (288 k-points, spin-polarised) on 4 vCPUs (Intel Xeon), summing to 1.9 min.", "r²SCAN single point, 11 runs (spin-polarised): from 9 s (12 atoms, 245 k-points, light settings) to 51 s (24 atoms, 144 k-points, light settings) on 16 vCPUs, summing to 5.6 min.", "r²SCAN single point with band energies (24 atoms, 300 k-points, bands at 63 k-points, spin-polarised): 2.3 min on 16 vCPUs (Intel Xeon).", "Together these used 3.0 vCPU-hours."]}}